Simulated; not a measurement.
{"film": "amorphous In–Ga–Zn oxide (In:Ga:Zn = 2:1:3)", "defect": "an added O₂ molecule", "series": "O₂ molecules in amorphous In–Ga–Zn oxide (In:Ga:Zn = 2:1:3), from site to site", "method": "Plane-wave PAW DFT in our DFT code, at the one k-point (¼, ¼, ¼) and at the film's own fixed lattice. r²SCAN found the structures, with the middle of a smooth cutoff at 330 eV in the searches and then at 540 eV. HSE06, DD-PBE0 and HISS are single points at those structures, at 510 eV. DD-PBE0 has 1/ε∞ = 0.26 of exact exchange, by the film's calculated ε∞, and HISS is a double range-separated hybrid. An even number of electrons was relaxed without spin, and then tested for a lower magnetic state in r²SCAN, but not in the hybrids. \"HSE06, relaxed\" is no single point, but has each structure converged again in HSE06. At each charge DFT relaxed starting structures about the site. Where a first round of those gave a form of the wanted sort, with an even number of electrons, a learned potential proposed more. The lowest form of that sort was taken, which needn't be the lowest in the cell. Where hops were searched, it then settled, step by step, into any lower minimum that it reaches with its charge kept, either over less than 0.2 eV or, if that minimum is no hop away, by a way no higher than its lowest hop. The film wasn't annealed about it. The two added O stay bonded: as a molecule at 0, a superoxide at −1 and a peroxide at −2. Unlike other even forms, the molecule was relaxed with spin, as a triplet, and has to keep at least 1.4 of its spin of 2 on its own atoms. Two separate added O may lie lower, and so may the charge −4, as two oxide ions. The first starts lay within about 3.5 Å of the chosen O, and were followed wherever they relaxed to. No dispersion correction was added, which would lower a molecule's energy in the film. Its turning and rattling are treated as harmonic vibrations, which is crude in a wide void. A formation energy has the Fermi level at the same method's conduction edge, counts O from ½O₂ at rest, and has Kumagai and Oba's correction for a charge's images. A level (q/q′) is the Fermi level at which those charges' lowest forms tie. Unless they say otherwise, levels are counted from the same method's conduction edge in the perfect cell, with its atoms at rest, so a positive one is in the band. The valence edge is that cell's highest filled level, and a level under it means that the holes would rather be in the band. Two charges' forms may lie at different places, and what is calculated from both then includes the energy of that move. The edges are from a 2×2×2 mesh through Γ. Electrons that spread over more than a quarter of the atoms are the band's, and give no value. Atoms' charges and spins, lengths and harmonic wavenumbers are r²SCAN's, the last with all but the defect's own atoms held. A free energy adds the ideal gases, those atoms' modes and an O₂'s spin states, less the chosen O's three modes for each O of the film that those atoms include or replace, and no other change in the film's vibrations or edges. To see whether the glass itself had relaxed, each of r²SCAN's forms was undone and relaxed, which can miss a gain. A form one hop away wasn't, and may include one. It's the end of a hop that was recorded, and others may end lower. In, Ga and Zn count as bonded to O, F or N within 2.65, 2.35 and 2.5 Å, and to Cl within 0.35 more. Two anions are bonded within 2.1 Å, or 2.3 with Cl. A metal's count of O leaves out an added O₂. Its bond to O is broken or made if it passes that length by 0.15 Å on both sides. Coordinates are in Å from the middle of the defect's anions, or from the O that has most of a lone hole, as are a form's distances to the chosen site and to other forms. The film's change leaves out any atom that is added or taken out, with its bonds.", "film's_making": "The film is modelled by 7 cubic, periodic and stoichiometric cells of 162 atoms, with no surface and no hydrogen of their own. A learned potential cooled each from a melt, at 10 K/ps from 1,900 to 700 K, at no pressure. 3 more of this film's cells were dropped for beginning to crystallise. r²SCAN relaxed the cells to zero pressure, though a cube keeps a shear stress of about 1 GPa, and aged them: it put a vacancy (neutral, and +2) or a proton at each O, or a hydride beside each metal atom, relaxed, undid that and relaxed again, and kept any form that was over 0.04 eV lower with no O–O or metal–metal bond. A wider search can still find lower ones. A sputtered or ALD film isn't made so, and its structure may differ.", "known_errors": "At 30 sites of ten such defects in three compositions, r²SCAN's search was repeated with up to twice the starts and other random shakes. Of their 55 forms, 51 kept their energy within 0.05 eV. The other four differed by 0.3 to 0.5 eV (20 to 35% of r²SCAN's mean gap), two each way, so a search can miss a lower form. In cells four times as large, relaxed again in r²SCAN at the lower cutoff and with no new search, 55 formation energies moved by 0.13 eV, and 39 levels by 0.12 (root mean squares; both about 9% of that gap). Those of charged added O, of two holes and of two trapped electrons moved by up to 0.5. At the same structures, 16 r²SCAN levels differed in VASP by 0.04 eV, and 47 formation energies by 0.08 (root mean squares; 3 and 6% of that gap). From each method's conduction edge, 27 two-electron levels of added O, and of N, F or Cl in an O's place, lay on average 0.60 eV higher in r²SCAN than in the RPA with G₀W₀'s edge, and 0.42 higher in HSE06 (20 and 14% of G₀W₀'s gap). DD-PBE0's and HISS's differed from the RPA's by 2 and 4% of it (root mean squares).", "lab_check": "No energy or level of this defect in an amorphous film was compared with a measurement, so those and their trends with composition are unchecked. We found no sound measured energy of a peroxide of In, Ga or Zn. In crystals, the enthalpies of making Li₂O₂, SrO₂ and BaO₂ from their metals' oxides and O₂ were compared with measured ones, at 298 K and with r²SCAN's harmonic modes. HSE06's were too high by 0.29 eV for each added O (a root mean square; 49% of their size), which misses our bar of 0.2 eV, DD-PBE0's by 49%, HISS's by 41% and r²SCAN's by 27%. HSE06's changes between metals were off by 17% of the measured changes, within our bar of 50%. HSE06's gap of amorphous InGaZnO₄ is 21% under measured ones, and DD-PBE0's and HISS's are 8 to 9% over.", "cell": {"atoms": "In24 Ga12 Zn36 O90", "side_Å": 12.69, "film's_density_g/cm³": 6.06}, "site": "cell 3, site 130, an O that was chosen beside its cell's widest void", "cell's_gap_eV": {"r²SCAN": 1.1, "HSE06": 2.27, "DD-PBE0": 3.06, "HISS": 3.16, "HSE06, relaxed": 2.33}, "calculated_static_permittivity_in_the_correction": 14.4, "charges": [{"charge": "0", "starting_structures": "28, of which 8 shared their charge with a band, or had another spin on the molecule", "it_is": "a triplet O₂ molecule", "bonds": ["O–O at 1.227 Å"], "its_anions": [{"atom": "O", "its_metals_(and_how_many_O_each_has)": "In at 2.63 Å (5 O)", "Bader_charge_e": -0.18, "spin": 0.76}, {"atom": "O", "its_metals_(and_how_many_O_each_has)": "none", "Bader_charge_e": -0.06, "spin": 0.93}], "from_the_chosen_site_Å": 2.47, "film's_change": {"furthest_move": "O by 0.52 Å", "move_over_0.5_Å": "1 O"}, "atoms_within_3.5_Å_xyz": "O 0.16 0.56 -0.20; O -0.16 -0.56 0.20; O 1.09 -0.13 2.29; O -2.48 -0.59 0.43; O -0.38 -1.41 -2.13; In 2.51 -0.07 0.80; Zn 1.11 -0.23 -2.45; O 2.47 -0.75 -1.19; Ga -2.53 1.23 0.77; Zn 0.24 -1.79 2.41; O -1.38 1.68 2.14; Zn 0.23 -2.96 -1.01; In -2.44 -1.07 -1.68; O -2.01 2.40 -0.51; Zn -0.28 2.86 -1.42; O 0.69 3.17 0.22; O 0.50 1.65 -2.80; O 0.50 -3.18 0.93", "its_own_atoms'_wavenumbers_cm⁻¹": [1420, 281, 232, 181, 177, 127], "formation_energy_eV": {"r²SCAN": 1.33, "HSE06": 1.88, "DD-PBE0": 1.87, "HISS": 1.81, "HSE06, relaxed": 1.86}, "to_add_for_a_free_energy_eV": {"against": "0.2 bar of O₂", "100 °C": 0.67, "250 °C": 0.91}}, {"charge": "−1", "starting_structures": "14", "it_is": "a superoxide ion", "bonds": ["O–O at 1.342 Å"], "its_anions": [{"atom": "O", "its_metals_(and_how_many_O_each_has)": "Zn at 2.00 Å (3 O), In at 2.19 Å (5 O)", "Bader_charge_e": -0.5, "spin": 0.31}, {"atom": "O", "its_metals_(and_how_many_O_each_has)": "Zn at 2.21 Å (4 O), In at 2.42 Å (5 O)", "Bader_charge_e": -0.38, "spin": 0.46}], "from_the_chosen_site_Å": 3.88, "film's_change": {"furthest_move": "Zn by 0.89 Å", "move_over_0.5_Å": "1 Zn and 7 O", "bonds_broken": "3 In–O and 2 Zn–O", "bonds_made": "1 Ga–O and 5 Zn–O"}, "atoms_within_3.5_Å_xyz": "O 0.16 -0.63 -0.16; O -0.16 0.63 0.16; Zn 1.96 -0.86 -1.02; O -0.30 -0.31 2.47; In -0.66 -2.06 1.29; Zn 1.31 2.16 -0.47; O 1.53 0.82 -1.99; In -2.53 1.13 0.23; O -2.66 -0.97 0.38; In -0.30 0.26 -2.85; O -0.75 -1.66 -2.35; O -1.93 1.24 -1.98; O -0.24 3.24 0.08; O 1.41 -2.77 1.32", "its_own_atoms'_wavenumbers_cm⁻¹": [1043, 553, 344, 252, 232, 174], "formation_energy_eV": {"r²SCAN": 0.86, "HSE06": 1.19, "DD-PBE0": 0.83, "HISS": 0.76, "HSE06, relaxed": 1.11}, "of_which_the_images'_correction_in_r²SCAN_eV": 0.06, "to_add_for_a_free_energy_eV": {"against": "0.2 bar of O₂"}}, {"charge": "−2", "starting_structures": "40", "it_is": "a peroxide ion", "bonds": ["O–O at 1.479 Å"], "its_anions": [{"atom": "O", "its_metals_(and_how_many_O_each_has)": "Zn at 1.96 Å (3 O), In at 2.15 Å (5 O), In at 2.59 Å (4 O)", "Bader_charge_e": -0.73}, {"atom": "O", "its_metals_(and_how_many_O_each_has)": "Zn at 2.05 Å (4 O), In at 2.24 Å (5 O)", "Bader_charge_e": -0.68}], "from_the_chosen_site_Å": 3.83, "film's_change": {"furthest_move": "O by 0.97 Å", "move_over_0.5_Å": "7 O and 1 Zn", "bonds_broken": "3 In–O and 2 Zn–O", "bonds_made": "1 Ga–O and 5 Zn–O"}, "its_own_atoms'_wavenumbers_cm⁻¹": [861, 570, 429, 306, 253, 244], "highest_filled_Kohn–Sham_level,_where_it's_over_the_valence_edge_and_lies_at_the_defect,_from_the_conduction_edge_eV": {"r²SCAN": -0.48, "HSE06": -1.63, "DD-PBE0": -2.43, "HISS": -2.64, "HSE06, relaxed": -1.55}, "formation_energy_eV": {"r²SCAN": 0.48, "HSE06": 0.52, "DD-PBE0": -0.19, "HISS": -0.4, "HSE06, relaxed": 0.45}, "of_which_the_images'_correction_in_r²SCAN_eV": 0.35, "to_add_for_a_free_energy_eV": {"against": "0.2 bar of O₂"}}], "between_the_charges'_forms_in_r²SCAN_Å": {"0 and −1": 5.9, "0 and −2": 5.9, "−1 and −2": 0.1}, "levels_from_the_conduction_edge_eV": {"(0/−2)": {"r²SCAN": -0.42, "HSE06": -0.68, "DD-PBE0": -1.03, "HISS": -1.11, "HSE06, relaxed": -0.71}, "(0/−1)": {"r²SCAN": -0.47, "HSE06": -0.7, "DD-PBE0": -1.04, "HISS": -1.06, "HSE06, relaxed": -0.75}, "(−1/−2)": {"r²SCAN": -0.38, "HSE06": -0.67, "DD-PBE0": -1.02, "HISS": -1.16, "HSE06, relaxed": -0.67}}, "correlation_energy_U,_the_second_electron's_level_less_the_first's_eV": {"r²SCAN": 0.09, "HSE06": 0.03, "DD-PBE0": 0.02, "HISS": -0.1, "HSE06, relaxed": 0.08}, "stablest_of_these_charges_at_the_conduction_edge,_before_any_hop": {"r²SCAN": "−2", "HSE06": "−2", "DD-PBE0": "−2", "HISS": "−2", "HSE06, relaxed": "−2"}, "those_methods_agree_on_it": true, "repeats": [{"method": "r²SCAN in VASP 6.6.1, with its usual PAW potentials (In_d, Ga_d, Zn and O), at 600 eV and at the same k-point and structures. Where a filled level lies within 0.5 eV of the conduction edge, the lower of a singlet and a triplet is taken. A charged cell's PBEsol start warns of BRMIX, as it begins from neutral atoms. The gases, the alignment, the gap and the edge are VASP's own, the last two from a run at Γ alone.", "cell's_gap_eV": 1.08, "formation_energy_by_charge_eV": {"−2": 0.32}}], "note_on_the_runs": "A run of rough relaxations has up to four, with the time of all and the steps of the longest.", "run_times": ["rough r²SCAN relaxations of a search, in our DFT code, 7 runs (164 atoms): 520 to 2,074 s each on 8 vCPUs (AMD EPYC, AMD EPYC 9755, Intel Xeon).", "rough r²SCAN relaxations of a search, in our DFT code, 32 runs (162 to 164 atoms): 69 to 2,056 s each on 4 vCPUs (AMD EPYC, Intel Xeon).", "relaxations with a learned potential, and not DFT, 2 runs (164 atoms): 8 s each on one shared H100.", "r²SCAN relaxation and single point, in our DFT code (164 atoms): 528 s on 16 vCPUs (AMD EPYC).", "single points in HSE06, DD-PBE0, HISS, with the search for lower states, in our DFT code, 4 runs (162 to 164 atoms): 39 to 411 s each on one H100.", "HSE06 relaxation and single point, in our DFT code, 4 runs (162 to 164 atoms): 22 to 55 s each on one H100.", "r²SCAN force constants by finite differences, in our DFT code, 4 runs (162 to 164 atoms): 376 to 3,208 s each on 8 vCPUs (AMD EPYC, Intel Xeon).", "r²SCAN relaxation and single point, in our DFT code, 3 runs (162 to 164 atoms): 152 to 393 s each on 8 vCPUs (AMD EPYC, Intel Xeon).", "the molecule O₂ in each method, in our DFT code (2 atoms): 46 s on one H200.", "single points in r²SCAN, HSE06, DD-PBE0, HISS, with the search for lower states, in our DFT code (162 atoms): 111 s on one H100.", "single points in HSE06, with the search for lower states, in our DFT code (162 atoms): 37 s on one H100."]}